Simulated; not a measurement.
{"formula": "K4SnO4", "space_group": "P-1", "property": "point defect", "of": {"defect": "interstitial O"}, "method": {"name": "HSE06 supercell at one k-point, with the atoms held where r²SCAN left them after a search in PBEsol, and corrected for its size", "program": "VASP 6.6.1, with our DFT code for the band gap and the permittivities, and pydefect 0.10.1 for the correction"}, "notes": ["Charges from +2 to −2 were calculated, in a supercell of 54 atoms whose images lie 10.7 Å apart. There, at one mean-value k-point, away from Γ, VASP relaxed 16 defect structures with PBEsol, and then, with r²SCAN, the best at each charge that the defect held. A relaxation stops, often at its first step in the second functional, once it is predicted to gain under 4 meV more in the first or 8 meV in the second, and that gain is counted. One that runs out of steps may have up to 50 meV left. The size correction (after Kumagai and Oba) uses a static permittivity of 6.7 to 8.1 by axis.", "VASP then ran HSE06 on four of the defect's structures and on the perfect cell, with the atoms held. Those are the states that were stable in r²SCAN or might become so, and the hybrid hasn't tested any other charge. The valence-band top is the perfect cell's highest level, moved by r²SCAN's step from its k-point to the true top, and the gap of 4.0 eV is HSE06's by our DFT code. These values leave out spin–orbit coupling, which hardly changes the ground state's gap.", "Each charge's spin was chosen at a k-point that splits degenerate levels, and in PBEsol unless another came close there, so a higher one may be the true one. Only its likeliest places were calculated, so a lower one may have been missed. Only the nearest neighbours are listed, so longer bonds may be left out.", "The remaining notes are on the crystal's structure and ground state.", "The gap in r²SCAN is typically 20 to 30% too narrow, by our tests."], "caution": "Some of these results are doubtful; see the notes after them.", "structure": {"cell": {"a": 6.502, "b": 6.516, "c": 9.736, "alpha": 71.77, "beta": 79.76, "gamma": 67.15}, "sites": [["K", "2i", 0.2224, 0.4604, 0.1157], ["K", "2i", 0.2417, 0.2622, 0.5258], ["K", "2i", 0.2573, 0.9129, 0.3314], ["K", "2i", 0.2746, 0.0112, 0.9409], ["Sn", "2i", 0.2785, 0.6549, 0.7467], ["O", "2i", 0.0327, 0.7964, 0.8787], ["O", "2i", 0.1324, 0.66, 0.585], ["O", "2i", 0.4641, 0.3419, 0.8544], ["O", "2i", 0.4679, 0.8468, 0.6921]], "relaxed_in": "r²SCAN", "starting_structure": "a measured one from the Crystallography Open Database"}, "values": {"host_band_gap_eV": 4.01, "stable_charges": [1, 0, -1, -2], "transition_levels": [{"charges": "+1/0", "above_valence_band_eV": 0.37, "below_conduction_band_eV": 3.64}, {"charges": "0/-1", "above_valence_band_eV": 2.62, "below_conduction_band_eV": 1.38}, {"charges": "-1/-2", "above_valence_band_eV": 3.42, "below_conduction_band_eV": 0.59}]}, "ground_state": {"method": "r²SCAN", "program": "our DFT code", "energy_above_hull_meV_per_atom": 0, "magnetic_order": "none"}, "notes_on_the_results": {"notes": ["As the Fermi level rises through the gap, the defect's charge goes from +1 to 0, then −1, then −2. (+1/0) lies 0.37 eV above the valence-band top and 3.64 eV below the conduction-band bottom. (0/−1) lies 2.62 eV above the valence-band top and 1.38 eV below the conduction-band bottom. (−1/−2) lies 3.42 eV above the valence-band top and 0.59 eV below the conduction-band bottom.", "Counting from the valence-band top, the study from r²SCAN's energies, in the same gap, has (+1/0) at 0.65 eV; (0/−1) at 2.29 eV; (−1/−2) at 3.39 eV.", "At a charge of −2, it has 1 Sn at 2.06 Å and 4 K at 2.51 to 2.62 Å, and one O atom has moved 0.8 Å away from it. At a charge of −1, with one unpaired electron and 91% of the atoms' spin on two O, it has 1 Sn at 2.11 Å, 1 O at 2.35 Å and 4 K at 2.62 to 2.69 Å. At a charge of 0, it has 1 O at 1.54 Å. At a charge of +1, with one unpaired electron and 88% of the atoms' spin on two O, it has 1 O at 1.44 Å.", "At a charge of +1, HSE06 leaves a force of 3.2 eV/Å, net of any in the perfect cell, on an atom, so that state might gain up to some tenths of an eV by relaxing.", "In the study in r²SCAN, the last hole at a charge of +1 is bound hardly more deeply, if at all, than one that traps itself in the perfect crystal, which gains 0.78 eV with its self-interaction avoided. So it may belong or pass to the host, and that charge may not be stable. HSE06 often makes so wide a gap too narrow, by a few tenths of an eV or, in the widest, by over 2 eV, so levels may lie further from one edge or both than is given, and one just inside the true gap may be missed."], "on_the_method": {"known_error": "This sort of defect wasn't checked systematically, but donors' levels deeper than 0.1 eV were 0.3 eV from measured ones on average, and anion vacancies' 0.5 eV."}}, "run_times": {"this_property": ["Our DFT code, r²SCAN single point (18 atoms, 32 k-points): 11 s on 4 vCPUs (AMD EPYC 9R14).", "Our DFT code, HSE06 single point with band energies (18 atoms, 32 k-points, bands at 1 k-point): 6.8 min on 16 vCPUs (AMD EPYC).", "Our DFT code, r²SCAN single point with band energies (18 atoms, 60 k-points, bands at 4 k-points): 9 s on 16 vCPUs (AMD EPYC).", "Our DFT code, r²SCAN DFPT Γ-point phonons, permittivity and Born charges with their ground state (18 atoms, 32 k-points, further k-points of its own for the field's response): 52 s on 16 vCPUs (AMD EPYC).", "pydefect, finite-size charge corrections, 18 runs: 2 s each on 4 vCPUs, summing to 36 s.", "Its runs, timed or not, include those on the perfect crystal, and the semilocal search for the defect's structures."]}}